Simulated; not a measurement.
{"formula": "TiMnCu4Al2", "space_group": "P4/mmm", "property": "magnetic ground state among collinear orders", "method": {"name": "r²SCAN", "program": "dft", "known_error": "On metals of V to Ni other than oxides and halides in our tests, it told rightly whether a magnet has a net moment or is an antiferromagnet in 82 of 96, made strong magnets' net moments 14% too large on average, and gave moments to 13 of 22 that have no magnetic order. Its competing phases and elements may have used any of our builds. Put on one zero, their energies agreed within 0.13 meV per atom in nine of ten, but about one magnetic run in fifty ended in another state."}, "notes": ["The moments are spins alone, and a site's is that within a sphere whose radius is about 0.4 of its atom's shortest bond.", "A label such as Al2 counts that element's sites, in the structure's order.", "The polarisation is averaged over about 0.1 eV.", "Moments that are too large can reverse the polarisation's sign, as they do in iron.", "In our tests r²SCAN made most magnetic metals' net moments too large, a few by over half. A weak moment can be several times too large, and even a large one may not be real."], "caution": "Some of these results are doubtful; see the notes after them.", "values": {"magnetic_order": "ferromagnetic", "kind_of_order_is_decided_in_this_method": true, "net_moment_μB_per_formula_unit": 4.09, "magnetisation_T": 0.45, "site_moments_μB": {"Ti": 0.16, "Mn": 3.82, "Al2": -0.03}, "spin_polarisation_at_fermi_level_percent": 27, "list_of_orders": [{"order": "parallel spins", "energy_meV_per_magnetic_atom": 0}, {"order": "spins opposed in none of the Mn–Mn pairs at 4.23 Å and half at 5.92 Å", "energy_meV_per_magnetic_atom": 18.7}, {"order": "spins opposed in none of the Mn–Mn pairs at 4.23 Å and all at 5.92 Å", "energy_meV_per_magnetic_atom": 43}, {"order": "spins opposed in all of the Mn–Mn pairs at 4.23 Å and all at 5.92 Å", "energy_meV_per_magnetic_atom": 92}]}, "structure": {"cell": {"a": 4.234, "c": 5.892}, "sites": [["Ti", "1a", 0, 0, 0], ["Mn", "1d", 0.5, 0.5, 0.5], ["Cu", "4i", 0, 0.5, 0.2494], ["Al", "1b", 0, 0, 0.5], ["Al", "1c", 0.5, 0.5, 0]], "relaxed_in": "r²SCAN", "starting_structure": "a calculated one from the Open Quantum Materials Database"}, "ground_state": {"method": "r²SCAN", "program": "dft", "energy_above_hull_meV_per_atom": 15}, "notes_on_the_results": {"notes": ["By their coarse meshes of k-points, the list's energies can be several meV off.", "This is the lowest state found from seven collinear starts. The list's distances and energies, per Mn, are from rougher runs with fewer k-points, on the structure relaxed from parallel spins. With the two compared states relaxed and with the full k-points, the best other state lies 9.3 meV per Mn higher. The best other state turns over less often than the simplest orders do, as with two layers up and two down, or unevenly, as with one spin in four. Against parallel spins, the lowest of the simplest lies at +34 meV per Mn with the full k-points. The list leaves out further states, from +94 up."]}}